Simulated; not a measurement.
{"formula": "PrGaTeO6", "space_group": "P-31c", "property": "refractive index and optical absorption", "method": {"name": "r²SCAN by independent particles, moved to HSE06's gap, without excitons, local fields, phonons or spin–orbit coupling", "program": "our DFT code", "known_error": "We have no test with 4f electrons held in the core, and in our tests on 54 other crystals with direct gaps over 1.2 eV, it missed the refractive index measured below the gap by 3% on average."}, "notes": ["If p, d or f levels of Te form a band edge, spin–orbit coupling mixes them, which can brighten a weak or forbidden transition, though not one that parity forbids. The 4f electrons of Pr are held in the core, so every transition from or to them is missing, and the real crystal can absorb light below these onsets.", "The remaining notes are on the crystal's structure and ground state.", "Pr is calculated as trivalent, with its 4f electrons held in the core, so their moment and levels are left out. Its PAW file is pslibrary's, regenerated with an added f projector that was set by agreement with VASP.", "Pr's filled 4f level can really lie above the anions' bands, and narrow the gap greatly.", "The gap in r²SCAN is usually too narrow, unless a real 4f level lies inside it.", "The ground state's values with spin–orbit coupling are our DFT code's without it, plus the changes that VASP finds in r²SCAN, since our DFT code can't add it with our PAW files that hold 4f electrons in the core."], "structure": {"cell": {"a": 5.148, "c": 10.348}, "sites": [["Pr", "2b", 0, 0, 0], ["Ga", "2c", "1/3", "2/3", 0.25], ["Te", "2d", "2/3", "1/3", 0.25], ["O", "12i", 0.0084, 0.3762, 0.645]], "relaxed_in": "r²SCAN", "starting_structure": "a calculated one from the Alexandria database"}, "values": {"refractive_index_at_long_wavelengths": 1.86, "electronic_permittivity": 3.46, "refractive_index_at_589_nm": 1.89, "refractive_index_at_589_nm_by_polarisation": {"across c": 1.89, "along c": 1.88}, "birefringence_at_long_wavelengths": 0.011, "birefringence_at_589_nm": 0.011, "abbe_number": 48, "onset_of_direct_absorption_at_1_per_μm_eV": 5.65, "onset_above_band_gap_eV": 0.41, "onset_of_direct_absorption_at_10_per_μm_eV": 6.01, "direct_absorption_at_589_nm_per_μm": 0, "efficiency_of_an_ideal_solar_cell_0.5_μm_thick_by_direct_absorption_percent": 0.0}, "ground_state": {"method": "r²SCAN", "program": "our DFT code", "energy_above_hull_meV_per_atom": 0, "magnetic_order_without_4f_moments": "none"}, "notes_on_the_results": {"notes": ["Every transition is moved up by 1.13 eV, which makes the least direct gap 5.28 eV, as in HSE06. The band gap in HSE06 is 5.24 eV, and without phonons nothing is absorbed between the two.", "The transition across r²SCAN's least direct gap, at Γ, is weak: its Kane energy 2|p|²/m is 0.09 eV, as a mean over polarisations (0.13 across c and 0.00 along c). That is summed over the 2 transitions within about 0.03 eV of the lowest. The first transition at that point whose mean Kane energy is 1 eV or more lies 0.48 eV higher.", "Direct absorption that is under 1 per μm, but can still matter in a thick piece, begins at the least direct gap of 5.28 eV.", "The polarisations' onsets lie close together: their spread, from where one reaches 1 per μm to where all do, is 0.08 eV.", "Up to 12 eV, the mean ε₂, smoothed by 0.1 eV, has 5 peaks, of which the lowest in energy and the most prominent are 2.3 at 6.7 eV, 3.3 at 8.7 eV, 3.5 at 9.2 eV and 5.3 at 10.7 eV.", "The onsets share the error of HSE06's gap. In our tests on crystals other than halides to which it gave 4 to 6 eV, HSE06 missed 14 measured band gaps by 0.4 eV on average, nearly always too narrow, and 28 edges of absorption by as much, either way."]}, "run_times": {"this_property": ["Our DFT code, HSE06 single point with band energies (18 atoms, 32 k-points, bands at 1 k-point): 61 s on 16 vCPUs (Intel Xeon).", "Our DFT code, r²SCAN single point with independent-particle optics (18 atoms, 75 k-points, 139 bands, k·p interpolation between the k-points): 98 s on 4 vCPUs (Intel Xeon).", "Our DFT code, r²SCAN single point with independent-particle optics (18 atoms, 75 k-points, 1 k-point for the optics, 41 empty bands): 31 s on 4 vCPUs (Intel Xeon).", "Together these used 25 vCPU-minutes."]}}